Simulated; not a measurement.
{"material": "amorphous Sc₀.₉Si₀.₁O₁.₅₅ on GaN", "family": "amorphous insulators on GaN and silicon carbide", "design": {"channel": "GaN", "host": "Sc", "guest": "Si", "share": 0.1, "nitrogen": 0}, "what": "one periodic stack of amorphous Sc₀.₉Si₀.₁O₁.₅₅ and GaN(0001), with two interfaces", "formula": "Ga120Sc40H18N120O77Si4", "method": "Quenched from the melt with the learned potential PET-MAD, and partly relaxed in r²SCAN with the channel's inner planes held. The barriers use this stack's line-up, HSE06 edges for the channel, and dielectric-dependent PBE0 edges for the vibrating glass. The channel is two mirrored halves, whose backs are capped with hydrogen and face each other across a gap.", "check_against_measurements": {"summary": "Barriers for holes were compared with 18 photoemission values from three groups, mostly of simple oxides on GaN. A change of insulator within one group's values was 0.63 eV off, against 1.03 eV for predicting no change, but among the metal oxides alone it was hardly better than predicting no change. Barriers for electrons failed the same check (1.6 eV off, no better than no change), and oxynitrides, the interface's own dipole and the other properties are unchecked.", "properties": {"barrier for holes": {"bar": "missed, with an error in a change of 0.63 eV, where 0.5 was allowed and predicting no change gives 1.03", "least_change_taken_as_resolved": "0.65 eV"}}, "failed": {"barrier for electrons": "an error in a change of 1.63 eV, against a bar of 0.50 and 1.60 for predicting no change"}}, "caveats": ["The hybrid's gaps of these glasses can miss those of real films by about 2 eV either way. Silica's is 9.9 eV against a measured 8.9 (Afanas'ev and Stesmans, 2000), and MgO's barriers on GaN are 2.3 eV for holes and 0.1 for electrons, against a measured 1.2 and 2.8 (Supardan and colleagues, 2019)."], "caution": "Some of these results are doubtful; see the notes after them.", "quench_ps": 13.8, "barriers_ev": {"electrons": 1.878, "holes": 1.132}, "r2scan_gap_at_one_k_point_ev": 2.421, "largest_force_left_ev_angstrom": 0.051, "structure_from_learned_potential": {"lattice_angstrom": [[9.567, 5.524, 0.0], [-9.567, 5.524, 0.0], [0.0, 0.0, 46.525]], "sites_fractional": [["Ga", 0.0002, 0.5031, 0.6056], ["Ga", 0.1647, 0.8359, 0.6007], ["Ga", 0.001, 0.004, 0.6019], ["Ga", 0.1666, 0.3386, 0.6027], ["Ga", 0.3345, 0.6731, 0.6024], ["Ga", 0.3332, 0.1727, 0.6041], ["Ga", 0.5017, 0.5046, 0.6035], ["Ga", 0.6668, 0.8388, 0.6032], ["Ga", 0.5018, 0.0045, 0.603], ["Ga", 0.6647, 0.3357, 0.6022], ["Ga", 0.8328, 0.6713, 0.6037], ["Ga", 0.8331, 0.1721, 0.6032], ["N", 0.1648, 0.6694, 0.5889], ["N", 0.3334, 0.0051, 0.59], ["N", 0.1662, 0.17, 0.5894], ["N", 0.3359, 0.5054, 0.5896], ["N", 0.502, 0.8386, 0.589], ["N", 0.4986, 0.3373, 0.589], ["N", 0.6678, 0.6716, 0.5897], ["N", 0.8349, 0.0047, 0.5897], ["N", 0.6667, 0.17, 0.5887], ["N", 0.8337, 0.5048, 0.5908], ["N", 0.998, 0.8361, 0.5888], ["N", 0.9989, 0.337, 0.5894], ["Ga", 0.166, 0.6661, 0.5472], ["Ga", 0.3339, 0.0013, 0.5475], ["Ga", 0.167, 0.1673, 0.5473], ["Ga", 0.334, 0.5007, 0.5475], ["Ga", 0.5003, 0.834, 0.5472], ["Ga", 0.4997, 0.3338, 0.5473], ["Ga", 0.6668, 0.6671, 0.5475], ["Ga", 0.8334, 0.0007, 0.5474], ["Ga", 0.6668, 0.1669, 0.5471], ["Ga", 0.8342, 0.5009, 0.548], ["Ga", 0.9993, 0.8334, 0.5468], ["Ga", 0.9997, 0.3339, 0.5476], ["N", 0.0, 0.5, 0.5335], ["N", 0.1667, 0.8333, 0.5335], ["N", 0.0, 0.0, 0.5335], ["N", 0.1667, 0.3333, 0.5335], ["N", 0.3333, 0.6667, 0.5335], ["N", 0.3333, 0.1667, 0.5335], ["N", 0.5, 0.5, 0.5335], ["N", 0.6667, 0.8333, 0.5335], ["N", 0.5, 0.0, 0.5335], ["N", 0.6667, 0.3333, 0.5335], ["N", 0.8333, 0.6667, 0.5335], ["N", 0.8333, 0.1667, 0.5335], ["Ga", 0.0, 0.5, 0.4914], ["Ga", 0.1667, 0.8333, 0.4914], ["Ga", 0.0, 0.0, 0.4914], ["Ga", 0.1667, 0.3333, 0.4914], ["Ga", 0.3333, 0.6667, 0.4914], ["Ga", 0.3333, 0.1667, 0.4914], ["Ga", 0.5, 0.5, 0.4914], ["Ga", 0.6667, 0.8333, 0.4914], ["Ga", 0.5, 0.0, 0.4914], ["Ga", 0.6667, 0.3333, 0.4914], ["Ga", 0.8333, 0.6667, 0.4914], ["Ga", 0.8333, 0.1667, 0.4914], ["N", 0.1667, 0.6667, 0.4777], ["N", 0.3333, 1.0, 0.4777], ["N", 0.1667, 0.1667, 0.4777], ["N", 0.3333, 0.5, 0.4777], ["N", 0.5, 0.8333, 0.4777], ["N", 0.5, 0.3333, 0.4777], ["N", 0.6667, 0.6667, 0.4777], ["N", 0.8333, 1.0, 0.4777], ["N", 0.6667, 0.1667, 0.4777], ["N", 0.8333, 0.5, 0.4777], ["N", 0.0, 0.8333, 0.4777], ["N", 1.0, 0.3333, 0.4777], ["Ga", 0.1667, 0.6667, 0.4356], ["Ga", 0.3333, 1.0, 0.4356], ["Ga", 0.1667, 0.1667, 0.4356], ["Ga", 0.3333, 0.5, 0.4356], ["Ga", 0.5, 0.8333, 0.4356], ["Ga", 0.5, 0.3333, 0.4356], ["Ga", 0.6667, 0.6667, 0.4356], ["Ga", 0.8333, 1.0, 0.4356], ["Ga", 0.6667, 0.1667, 0.4356], ["Ga", 0.8333, 0.5, 0.4356], ["Ga", 0.0, 0.8333, 0.4356], ["Ga", 1.0, 0.3333, 0.4356], ["N", 0.0, 0.5, 0.4218], ["N", 0.1667, 0.8333, 0.4218], ["N", 0.0, 0.0, 0.4218], ["N", 0.1667, 0.3333, 0.4218], ["N", 0.3333, 0.6667, 0.4218], ["N", 0.3333, 0.1667, 0.4218], ["N", 0.5, 0.5, 0.4218], ["N", 0.6667, 0.8333, 0.4218], ["N", 0.5, 0.0, 0.4218], ["N", 0.6667, 0.3333, 0.4218], ["N", 0.8333, 0.6667, 0.4218], ["N", 0.8333, 0.1667, 0.4218], ["Ga", 0.0, 0.5, 0.3798], ["Ga", 0.1667, 0.8333, 0.3798], ["Ga", 0.0, 0.0, 0.3798], ["Ga", 0.1667, 0.3333, 0.3798], ["Ga", 0.3333, 0.6667, 0.3798], ["Ga", 0.3333, 0.1667, 0.3798], ["Ga", 0.5, 0.5, 0.3798], ["Ga", 0.6667, 0.8333, 0.3798], ["Ga", 0.5, 0.0, 0.3798], ["Ga", 0.6667, 0.3333, 0.3798], ["Ga", 0.8333, 0.6667, 0.3798], ["Ga", 0.8333, 0.1667, 0.3798], ["N", 0.1667, 0.6667, 0.366], ["N", 0.3333, 1.0, 0.366], ["N", 0.1667, 0.1667, 0.366], ["N", 0.3333, 0.5, 0.366], ["N", 0.5, 0.8333, 0.366], ["N", 0.5, 0.3333, 0.366], ["N", 0.6667, 0.6667, 0.366], ["N", 0.8333, 1.0, 0.366], ["N", 0.6667, 0.1667, 0.366], ["N", 0.8333, 0.5, 0.366], ["N", 0.0, 0.8333, 0.366], ["N", 1.0, 0.3333, 0.366], ["H", 0.3333, 1.0, 0.3441], ["H", 0.1667, 0.1667, 0.3441], ["H", 0.3333, 0.5, 0.3441], ["H", 0.5, 0.8333, 0.3441], ["H", 0.6667, 0.6667, 0.3441], ["H", 0.6667, 0.1667, 0.3441], ["H", 0.8333, 0.5, 0.3441], ["H", 0.0, 0.8333, 0.3441], ["H", 1.0, 0.3333, 0.3441], ["Ga", 0.0036, 0.5002, 0.9991], ["Ga", 0.1724, 0.8306, 0.9993], ["Ga", 0.004, 0.999, 0.0011], ["Ga", 0.1688, 0.3301, 0.9993], ["Ga", 0.3366, 0.6656, 0.0002], ["Ga", 0.3367, 0.1666, 0.9999], ["Ga", 0.5035, 0.4971, 0.0], ["Ga", 0.6701, 0.8304, 0.0007], ["Ga", 0.5009, 0.9957, 0.0001], ["Ga", 0.6702, 0.3323, 0.0008], ["Ga", 0.8367, 0.6628, 0.0001], ["Ga", 0.8402, 0.1632, 0.002], ["N", 0.1708, 0.6657, 0.014], ["N", 0.3361, 0.9991, 0.0135], ["N", 0.1694, 0.1661, 0.0142], ["N", 0.3358, 0.4974, 0.0131], ["N", 0.5032, 0.8313, 0.014], ["N", 0.503, 0.3314, 0.014], ["N", 0.6698, 0.6623, 0.0141], ["N", 0.8362, 0.9956, 0.0148], ["N", 0.6697, 0.1636, 0.0133], ["N", 0.8371, 0.4979, 0.014], ["N", 0.0044, 0.8303, 0.0132], ["N", 0.0045, 0.3341, 0.0136], ["Ga", 0.1672, 0.6667, 0.0557], ["Ga", 0.3335, 0.9998, 0.0556], ["Ga", 0.1671, 0.167, 0.0559], ["Ga", 0.3336, 0.4996, 0.0554], ["Ga", 0.5004, 0.8331, 0.0558], ["Ga", 0.5003, 0.3331, 0.0558], ["Ga", 0.6671, 0.6658, 0.0558], ["Ga", 0.8336, 0.9991, 0.0564], ["Ga", 0.6667, 0.1661, 0.0557], ["Ga", 0.8343, 0.5, 0.0558], ["Ga", 0.0007, 0.8327, 0.0555], ["Ga", 0.0012, 0.3343, 0.0557], ["N", 0.0, 0.5, 0.0696], ["N", 0.1667, 0.8333, 0.0696], ["N", 0.0, 0.0, 0.0696], ["N", 0.1667, 0.3333, 0.0696], ["N", 0.3333, 0.6667, 0.0696], ["N", 0.3333, 0.1667, 0.0696], ["N", 0.5, 0.5, 0.0696], ["N", 0.6667, 0.8333, 0.0696], ["N", 0.5, 0.0, 0.0696], ["N", 0.6667, 0.3333, 0.0696], ["N", 0.8333, 0.6667, 0.0696], ["N", 0.8333, 0.1667, 0.0696], ["Ga", 0.0, 0.5, 0.1116], ["Ga", 0.1667, 0.8333, 0.1116], ["Ga", 0.0, 0.0, 0.1116], ["Ga", 0.1667, 0.3333, 0.1116], ["Ga", 0.3333, 0.6667, 0.1116], ["Ga", 0.3333, 0.1667, 0.1116], ["Ga", 0.5, 0.5, 0.1116], ["Ga", 0.6667, 0.8333, 0.1116], ["Ga", 0.5, 0.0, 0.1116], ["Ga", 0.6667, 0.3333, 0.1116], ["Ga", 0.8333, 0.6667, 0.1116], ["Ga", 0.8333, 0.1667, 0.1116], ["N", 0.1667, 0.6667, 0.1254], ["N", 0.3333, 1.0, 0.1254], ["N", 0.1667, 0.1667, 0.1254], ["N", 0.3333, 0.5, 0.1254], ["N", 0.5, 0.8333, 0.1254], ["N", 0.5, 0.3333, 0.1254], ["N", 0.6667, 0.6667, 0.1254], ["N", 0.8333, 1.0, 0.1254], ["N", 0.6667, 0.1667, 0.1254], ["N", 0.8333, 0.5, 0.1254], ["N", 0.0, 0.8333, 0.1254], ["N", 1.0, 0.3333, 0.1254], ["Ga", 0.1667, 0.6667, 0.1675], ["Ga", 0.3333, 1.0, 0.1675], ["Ga", 0.1667, 0.1667, 0.1675], ["Ga", 0.3333, 0.5, 0.1675], ["Ga", 0.5, 0.8333, 0.1675], ["Ga", 0.5, 0.3333, 0.1675], ["Ga", 0.6667, 0.6667, 0.1675], ["Ga", 0.8333, 1.0, 0.1675], ["Ga", 0.6667, 0.1667, 0.1675], ["Ga", 0.8333, 0.5, 0.1675], ["Ga", 0.0, 0.8333, 0.1675], ["Ga", 1.0, 0.3333, 0.1675], ["N", 0.0, 0.5, 0.1812], ["N", 0.1667, 0.8333, 0.1812], ["N", 0.0, 0.0, 0.1812], ["N", 0.1667, 0.3333, 0.1812], ["N", 0.3333, 0.6667, 0.1812], ["N", 0.3333, 0.1667, 0.1812], ["N", 0.5, 0.5, 0.1812], ["N", 0.6667, 0.8333, 0.1812], ["N", 0.5, 0.0, 0.1812], ["N", 0.6667, 0.3333, 0.1812], ["N", 0.8333, 0.6667, 0.1812], ["N", 0.8333, 0.1667, 0.1812], ["Ga", 0.0, 0.5, 0.2233], ["Ga", 0.1667, 0.8333, 0.2233], ["Ga", 0.0, 0.0, 0.2233], ["Ga", 0.1667, 0.3333, 0.2233], ["Ga", 0.3333, 0.6667, 0.2233], ["Ga", 0.3333, 0.1667, 0.2233], ["Ga", 0.5, 0.5, 0.2233], ["Ga", 0.6667, 0.8333, 0.2233], ["Ga", 0.5, 0.0, 0.2233], ["Ga", 0.6667, 0.3333, 0.2233], ["Ga", 0.8333, 0.6667, 0.2233], ["Ga", 0.8333, 0.1667, 0.2233], ["N", 0.1667, 0.6667, 0.2371], ["N", 0.3333, 1.0, 0.2371], ["N", 0.1667, 0.1667, 0.2371], ["N", 0.3333, 0.5, 0.2371], ["N", 0.5, 0.8333, 0.2371], ["N", 0.5, 0.3333, 0.2371], ["N", 0.6667, 0.6667, 0.2371], ["N", 0.8333, 1.0, 0.2371], ["N", 0.6667, 0.1667, 0.2371], ["N", 0.8333, 0.5, 0.2371], ["N", 0.0, 0.8333, 0.2371], ["N", 1.0, 0.3333, 0.2371], ["H", 0.3333, 1.0, 0.259], ["H", 0.1667, 0.1667, 0.259], ["H", 0.3333, 0.5, 0.259], ["H", 0.5, 0.8333, 0.259], ["H", 0.6667, 0.6667, 0.259], ["H", 0.6667, 0.1667, 0.259], ["H", 0.8333, 0.5, 0.259], ["H", 0.0, 0.8333, 0.259], ["H", 1.0, 0.3333, 0.259], ["Si", 0.3033, 0.9498, 0.8704], ["Sc", 0.508, 0.6595, 0.9377], ["O", 0.1742, 0.3813, 0.6957], ["O", 0.9256, 0.8119, 0.798], ["O", 0.0226, 0.8477, 0.6899], ["O", 0.2588, 0.0547, 0.797], ["Si", 0.6918, 0.0542, 0.7314], ["O", 0.6744, 0.8062, 0.9619], ["O", 0.4024, 0.2306, 0.757], ["O", 0.9969, 0.3312, 0.9137], ["O", 0.7593, 0.8464, 0.6956], ["O", 0.0497, 0.1515, 0.8593], ["Sc", 0.0063, 0.7944, 0.8355], ["Sc", 0.6759, 0.4833, 0.9358], ["Sc", 0.0146, 0.6639, 0.9317], ["O", 0.1062, 0.4714, 0.7967], ["O", 0.3199, 0.8169, 0.8626], ["O", 0.9298, 0.5992, 0.8483], ["Sc", 0.3175, 0.85, 0.6633], ["Sc", 0.7542, 0.5611, 0.8651], ["O", 0.0269, 0.5261, 0.9602], ["Sc", 0.7376, 0.6326, 0.7835], ["O", 0.7834, 0.7951, 0.7522], ["Sc", 0.4587, 0.554, 0.8211], ["O", 0.7361, 0.0947, 0.6972], ["O", 0.6145, 0.2933, 0.6973], ["Sc", 0.5316, 0.203, 0.8916], ["Sc", 0.1419, 0.8562, 0.7757], ["Sc", 0.767, 0.3722, 0.7337], ["O", 0.6447, 0.1649, 0.7425], ["Sc", 0.5785, 0.7176, 0.7396], ["O", 0.5021, 0.7984, 0.9089], ["Sc", 0.5094, 0.2924, 0.8297], ["O", 0.9596, 0.3913, 0.7337], ["O", 0.8376, 0.5148, 0.9067], ["O", 0.5351, 0.582, 0.7052], ["O", 0.2635, 0.5291, 0.8439], ["O", 0.0376, 0.1542, 0.7998], ["O", 0.5376, 0.1887, 0.7995], ["Sc", 0.1031, 0.3045, 0.8337], ["O", 0.8408, 0.6539, 0.9596], ["O", 0.1714, 0.3457, 0.642], ["O", 0.8565, 0.9758, 0.9089], ["O", 0.8487, 0.8006, 0.8623], ["Sc", 0.1425, 0.5251, 0.7571], ["O", 0.1437, 0.8442, 0.6416], ["O", 0.6295, 0.5191, 0.8264], ["O", 0.1576, 0.7144, 0.7514], ["O", 0.5056, 0.4891, 0.9596], ["O", 0.3495, 0.6187, 0.7403], ["Sc", 0.1828, 0.0017, 0.9381], ["Sc", 0.3565, 0.6621, 0.8774], ["O", 0.8441, 0.1519, 0.9623], ["Sc", 0.3598, 0.836, 0.9334], ["O", 0.8537, 0.7143, 0.6446], ["O", 0.4139, 0.1051, 0.8569], ["Sc", 0.8712, 0.3581, 0.8856], ["Sc", 0.4394, 0.1521, 0.7193], ["Si", 0.4051, 0.1123, 0.7788], ["O", 0.5055, 0.3427, 0.9125], ["O", 0.1359, 0.7574, 0.8112], ["Sc", 0.9129, 0.9762, 0.7789], ["Sc", 0.934, 0.9097, 0.7185], ["O", 0.3944, 0.9792, 0.6984], ["Sc", 0.685, 0.1617, 0.9461], ["O", 0.5345, 0.5142, 0.6435], ["Sc", 0.2202, 0.2126, 0.7811], ["O", 0.8096, 0.1549, 0.6429], ["Sc", 0.0136, 0.246, 0.725], ["Sc", 0.6544, 0.688, 0.6682], ["O", 0.188, 0.6635, 0.9126], ["Sc", 0.3388, 0.8076, 0.7282], ["Sc", 0.1747, 0.5235, 0.6643], ["O", 0.1606, 0.1472, 0.9144], ["O", 0.6779, 0.668, 0.9123], ["Sc", 0.1623, 0.492, 0.9352], ["O", 0.363, 0.9805, 0.757], ["O", 0.6789, 0.3302, 0.9608], ["O", 0.5343, 0.691, 0.8565], ["O", 0.6774, 0.8443, 0.6431], ["O", 0.6423, 0.3135, 0.6414], ["O", 0.0021, 0.0997, 0.6954], ["O", 0.1905, 0.8365, 0.9589], ["Sc", 0.6896, 0.8103, 0.8832], ["O", 0.3407, 0.9887, 0.9061], ["O", 0.1653, 0.3267, 0.9589], ["Sc", 0.1015, 0.5723, 0.8304], ["O", 0.0153, 0.8406, 0.9174], ["O", 0.507, 0.9952, 0.9598], ["O", 0.6573, 0.3468, 0.8625], ["O", 0.3314, 0.1983, 0.6436], ["O", 0.3259, 0.6881, 0.6413], ["O", 0.8368, 0.0748, 0.7468], ["Sc", 0.0231, 0.9999, 0.8824], ["Sc", 0.8246, 0.0115, 0.6678], ["O", 0.0675, 0.0023, 0.7538], ["O", 0.4968, 0.0045, 0.6429], ["O", 0.0076, 0.9918, 0.644], ["O", 0.3495, 0.2681, 0.6979], ["O", 0.3473, 0.6708, 0.9601], ["O", 0.3365, 0.5042, 0.9136], ["O", 0.0056, 0.9983, 0.9612], ["O", 0.341, 0.3393, 0.8161], ["O", 0.1493, 0.9286, 0.8639], ["O", 0.0151, 0.5035, 0.6443], ["Sc", 0.3389, 0.4362, 0.72], ["O", 0.759, 0.5042, 0.7587], ["Sc", 0.9916, 0.164, 0.9335], ["Sc", 0.1801, 0.2127, 0.669], ["Sc", 0.3342, 0.3265, 0.9328], ["O", 0.9798, 0.3776, 0.8509], ["O", 0.3239, 0.1708, 0.9607], ["Si", 0.0062, 0.8446, 0.6557], ["Sc", 0.8448, 0.8292, 0.9392], ["Sc", 0.5041, 0.3428, 0.6647], ["O", 0.5642, 0.8938, 0.7355], ["Sc", 0.6527, 0.1649, 0.6642], ["O", 0.5505, 0.6289, 0.7816], ["O", 0.6947, 0.1868, 0.9044], ["O", 0.2469, 0.6985, 0.6923], ["O", 0.1838, 0.3294, 0.7505]]}, "structure_after_r2scan": {"lattice_angstrom": [[9.567, 5.524, 0.0], [-9.567, 5.524, 0.0], [0.0, 0.0, 46.525]], "sites_fractional": [["Ga", 0.9991, 0.5, 0.6055], ["Ga", 0.1627, 0.8327, 0.6007], ["Ga", 0.9993, 0.0007, 0.6019], ["Ga", 0.1651, 0.3351, 0.6027], ["Ga", 0.3324, 0.6691, 0.6026], ["Ga", 0.3313, 0.1692, 0.604], ["Ga", 0.5001, 0.5006, 0.6035], ["Ga", 0.6645, 0.8348, 0.6032], ["Ga", 0.4993, 0.0006, 0.6031], ["Ga", 0.663, 0.3319, 0.6025], ["Ga", 0.8309, 0.668, 0.6036], ["Ga", 0.8312, 0.1686, 0.6034], ["N", 0.1636, 0.6669, 0.5889], ["N", 0.3314, 0.0018, 0.5899], ["N", 0.1646, 0.1668, 0.5893], ["N", 0.3345, 0.502, 0.5896], ["N", 0.4999, 0.8352, 0.589], ["N", 0.4973, 0.3339, 0.589], ["N", 0.6661, 0.6681, 0.5897], ["N", 0.8331, 0.0014, 0.5898], ["N", 0.6649, 0.1665, 0.5888], ["N", 0.8319, 0.5016, 0.5908], ["N", 0.9962, 0.8332, 0.5887], ["N", 0.9973, 0.3337, 0.5895], ["Ga", 0.1659, 0.6659, 0.5473], ["Ga", 0.3337, 0.001, 0.5475], ["Ga", 0.1668, 0.167, 0.5474], ["Ga", 0.3339, 0.5003, 0.5476], ["Ga", 0.5001, 0.8337, 0.5473], ["Ga", 0.4996, 0.3335, 0.5474], ["Ga", 0.6666, 0.6667, 0.5476], ["Ga", 0.8332, 0.0005, 0.5475], ["Ga", 0.6666, 0.1666, 0.5472], ["Ga", 0.8338, 0.5004, 0.5481], ["Ga", 0.9991, 0.8331, 0.5468], ["Ga", 0.9994, 0.3336, 0.5477], ["N", 0.0, 0.5, 0.5335], ["N", 0.1667, 0.8333, 0.5335], ["N", 0.0, 0.0, 0.5335], ["N", 0.1667, 0.3333, 0.5335], ["N", 0.3333, 0.6667, 0.5335], ["N", 0.3333, 0.1667, 0.5335], ["N", 0.5, 0.5, 0.5335], ["N", 0.6667, 0.8333, 0.5335], ["N", 0.5, 0.0, 0.5335], ["N", 0.6667, 0.3333, 0.5335], ["N", 0.8333, 0.6667, 0.5335], ["N", 0.8333, 0.1667, 0.5335], ["Ga", 0.0, 0.5, 0.4914], ["Ga", 0.1667, 0.8333, 0.4914], ["Ga", 0.0, 0.0, 0.4914], ["Ga", 0.1667, 0.3333, 0.4914], ["Ga", 0.3333, 0.6667, 0.4914], ["Ga", 0.3333, 0.1667, 0.4914], ["Ga", 0.5, 0.5, 0.4914], ["Ga", 0.6667, 0.8333, 0.4914], ["Ga", 0.5, 0.0, 0.4914], ["Ga", 0.6667, 0.3333, 0.4914], ["Ga", 0.8333, 0.6667, 0.4914], ["Ga", 0.8333, 0.1667, 0.4914], ["N", 0.1667, 0.6667, 0.4777], ["N", 0.3333, 1.0, 0.4777], ["N", 0.1667, 0.1667, 0.4777], ["N", 0.3333, 0.5, 0.4777], ["N", 0.5, 0.8333, 0.4777], ["N", 0.5, 0.3333, 0.4777], ["N", 0.6667, 0.6667, 0.4777], ["N", 0.8333, 1.0, 0.4777], ["N", 0.6667, 0.1667, 0.4777], ["N", 0.8333, 0.5, 0.4777], ["N", 0.0, 0.8333, 0.4777], ["N", 1.0, 0.3333, 0.4777], ["Ga", 0.1667, 0.6667, 0.4356], ["Ga", 0.3333, 1.0, 0.4356], ["Ga", 0.1667, 0.1667, 0.4356], ["Ga", 0.3333, 0.5, 0.4356], ["Ga", 0.5, 0.8333, 0.4356], ["Ga", 0.5, 0.3333, 0.4356], ["Ga", 0.6667, 0.6667, 0.4356], ["Ga", 0.8333, 1.0, 0.4356], ["Ga", 0.6667, 0.1667, 0.4356], ["Ga", 0.8333, 0.5, 0.4356], ["Ga", 0.0, 0.8333, 0.4356], ["Ga", 1.0, 0.3333, 0.4356], ["N", 0.0, 0.5, 0.4218], ["N", 0.1667, 0.8333, 0.4218], ["N", 0.0, 0.0, 0.4218], ["N", 0.1667, 0.3333, 0.4218], ["N", 0.3333, 0.6667, 0.4218], ["N", 0.3333, 0.1667, 0.4218], ["N", 0.5, 0.5, 0.4218], ["N", 0.6667, 0.8333, 0.4218], ["N", 0.5, 0.0, 0.4218], ["N", 0.6667, 0.3333, 0.4218], ["N", 0.8333, 0.6667, 0.4218], ["N", 0.8333, 0.1667, 0.4218], ["Ga", 0.0, 0.5, 0.3798], ["Ga", 0.1667, 0.8333, 0.3798], ["Ga", 0.0, 0.0, 0.3798], ["Ga", 0.1667, 0.3333, 0.3798], ["Ga", 0.3333, 0.6667, 0.3798], ["Ga", 0.3333, 0.1667, 0.3798], ["Ga", 0.5, 0.5, 0.3798], ["Ga", 0.6667, 0.8333, 0.3798], ["Ga", 0.5, 0.0, 0.3798], ["Ga", 0.6667, 0.3333, 0.3798], ["Ga", 0.8333, 0.6667, 0.3798], ["Ga", 0.8333, 0.1667, 0.3798], ["N", 0.1667, 0.6667, 0.366], ["N", 0.3333, 1.0, 0.366], ["N", 0.1667, 0.1667, 0.366], ["N", 0.3333, 0.5, 0.366], ["N", 0.5, 0.8333, 0.366], ["N", 0.5, 0.3333, 0.366], ["N", 0.6667, 0.6667, 0.366], ["N", 0.8333, 1.0, 0.366], ["N", 0.6667, 0.1667, 0.366], ["N", 0.8333, 0.5, 0.366], ["N", 0.0, 0.8333, 0.366], ["N", 1.0, 0.3333, 0.366], ["H", 0.3333, 1.0, 0.3441], ["H", 0.1667, 0.1667, 0.3441], ["H", 0.3333, 0.5, 0.3441], ["H", 0.5, 0.8333, 0.3441], ["H", 0.6667, 0.6667, 0.3441], ["H", 0.6667, 0.1667, 0.3441], ["H", 0.8333, 0.5, 0.3441], ["H", 0.0, 0.8333, 0.3441], ["H", 1.0, 0.3333, 0.3441], ["Ga", 0.0021, 0.5016, 0.9991], ["Ga", 0.1702, 0.8318, 0.9991], ["Ga", 0.0017, 0.0002, 0.0008], ["Ga", 0.1667, 0.3313, 0.9989], ["Ga", 0.3347, 0.6669, 1.0], ["Ga", 0.3346, 0.1679, 0.9995], ["Ga", 0.5012, 0.4981, 0.9998], ["Ga", 0.6676, 0.8308, 0.0005], ["Ga", 0.4985, 0.9965, 0.9998], ["Ga", 0.6685, 0.3341, 0.0008], ["Ga", 0.8346, 0.6639, 0.9999], ["Ga", 0.8384, 0.1642, 0.0016], ["N", 0.1694, 0.6673, 0.0139], ["N", 0.3343, 0.0005, 0.0133], ["N", 0.1675, 0.1674, 0.014], ["N", 0.3339, 0.4986, 0.0129], ["N", 0.5014, 0.8325, 0.0139], ["N", 0.5012, 0.3324, 0.0138], ["N", 0.668, 0.6631, 0.014], ["N", 0.8342, 0.9965, 0.0146], ["N", 0.668, 0.1647, 0.0131], ["N", 0.8357, 0.4993, 0.0139], ["N", 0.0026, 0.8317, 0.0131], ["N", 0.0027, 0.335, 0.0135], ["Ga", 0.1671, 0.667, 0.0556], ["Ga", 0.3332, 0.0001, 0.0554], ["Ga", 0.1669, 0.1672, 0.0557], ["Ga", 0.3333, 0.4997, 0.0553], ["Ga", 0.5001, 0.8332, 0.0557], ["Ga", 0.4999, 0.3333, 0.0557], ["Ga", 0.6669, 0.6659, 0.0557], ["Ga", 0.8334, 0.9992, 0.0562], ["Ga", 0.6665, 0.1662, 0.0555], ["Ga", 0.8341, 0.5002, 0.0557], ["Ga", 0.0005, 0.8329, 0.0554], ["Ga", 0.0011, 0.3343, 0.0555], ["N", 0.0, 0.5, 0.0696], ["N", 0.1667, 0.8333, 0.0696], ["N", 0.0, 0.0, 0.0696], ["N", 0.1667, 0.3333, 0.0696], ["N", 0.3333, 0.6667, 0.0696], ["N", 0.3333, 0.1667, 0.0696], ["N", 0.5, 0.5, 0.0696], ["N", 0.6667, 0.8333, 0.0696], ["N", 0.5, 0.0, 0.0696], ["N", 0.6667, 0.3333, 0.0696], ["N", 0.8333, 0.6667, 0.0696], ["N", 0.8333, 0.1667, 0.0696], ["Ga", 0.0, 0.5, 0.1116], ["Ga", 0.1667, 0.8333, 0.1116], ["Ga", 0.0, 0.0, 0.1116], ["Ga", 0.1667, 0.3333, 0.1116], ["Ga", 0.3333, 0.6667, 0.1116], ["Ga", 0.3333, 0.1667, 0.1116], ["Ga", 0.5, 0.5, 0.1116], ["Ga", 0.6667, 0.8333, 0.1116], ["Ga", 0.5, 0.0, 0.1116], ["Ga", 0.6667, 0.3333, 0.1116], ["Ga", 0.8333, 0.6667, 0.1116], ["Ga", 0.8333, 0.1667, 0.1116], ["N", 0.1667, 0.6667, 0.1254], ["N", 0.3333, 1.0, 0.1254], ["N", 0.1667, 0.1667, 0.1254], ["N", 0.3333, 0.5, 0.1254], ["N", 0.5, 0.8333, 0.1254], ["N", 0.5, 0.3333, 0.1254], ["N", 0.6667, 0.6667, 0.1254], ["N", 0.8333, 1.0, 0.1254], ["N", 0.6667, 0.1667, 0.1254], ["N", 0.8333, 0.5, 0.1254], ["N", 0.0, 0.8333, 0.1254], ["N", 1.0, 0.3333, 0.1254], ["Ga", 0.1667, 0.6667, 0.1675], ["Ga", 0.3333, 1.0, 0.1675], ["Ga", 0.1667, 0.1667, 0.1675], ["Ga", 0.3333, 0.5, 0.1675], ["Ga", 0.5, 0.8333, 0.1675], ["Ga", 0.5, 0.3333, 0.1675], ["Ga", 0.6667, 0.6667, 0.1675], ["Ga", 0.8333, 1.0, 0.1675], ["Ga", 0.6667, 0.1667, 0.1675], ["Ga", 0.8333, 0.5, 0.1675], ["Ga", 0.0, 0.8333, 0.1675], ["Ga", 1.0, 0.3333, 0.1675], ["N", 0.0, 0.5, 0.1812], ["N", 0.1667, 0.8333, 0.1812], ["N", 0.0, 0.0, 0.1812], ["N", 0.1667, 0.3333, 0.1812], ["N", 0.3333, 0.6667, 0.1812], ["N", 0.3333, 0.1667, 0.1812], ["N", 0.5, 0.5, 0.1812], ["N", 0.6667, 0.8333, 0.1812], ["N", 0.5, 0.0, 0.1812], ["N", 0.6667, 0.3333, 0.1812], ["N", 0.8333, 0.6667, 0.1812], ["N", 0.8333, 0.1667, 0.1812], ["Ga", 0.0, 0.5, 0.2233], ["Ga", 0.1667, 0.8333, 0.2233], ["Ga", 0.0, 0.0, 0.2233], ["Ga", 0.1667, 0.3333, 0.2233], ["Ga", 0.3333, 0.6667, 0.2233], ["Ga", 0.3333, 0.1667, 0.2233], ["Ga", 0.5, 0.5, 0.2233], ["Ga", 0.6667, 0.8333, 0.2233], ["Ga", 0.5, 0.0, 0.2233], ["Ga", 0.6667, 0.3333, 0.2233], ["Ga", 0.8333, 0.6667, 0.2233], ["Ga", 0.8333, 0.1667, 0.2233], ["N", 0.1667, 0.6667, 0.2371], ["N", 0.3333, 1.0, 0.2371], ["N", 0.1667, 0.1667, 0.2371], ["N", 0.3333, 0.5, 0.2371], ["N", 0.5, 0.8333, 0.2371], ["N", 0.5, 0.3333, 0.2371], ["N", 0.6667, 0.6667, 0.2371], ["N", 0.8333, 1.0, 0.2371], ["N", 0.6667, 0.1667, 0.2371], ["N", 0.8333, 0.5, 0.2371], ["N", 0.0, 0.8333, 0.2371], ["N", 1.0, 0.3333, 0.2371], ["H", 0.3333, 1.0, 0.259], ["H", 0.1667, 0.1667, 0.259], ["H", 0.3333, 0.5, 0.259], ["H", 0.5, 0.8333, 0.259], ["H", 0.6667, 0.6667, 0.259], ["H", 0.6667, 0.1667, 0.259], ["H", 0.8333, 0.5, 0.259], ["H", 0.0, 0.8333, 0.259], ["H", 1.0, 0.3333, 0.259], ["Si", 0.2955, 0.9498, 0.8704], ["Sc", 0.5013, 0.6603, 0.9375], ["O", 0.1687, 0.3701, 0.6957], ["O", 0.9117, 0.8007, 0.7987], ["O", 0.0174, 0.8406, 0.6898], ["O", 0.2495, 0.0456, 0.7971], ["Si", 0.6853, 0.0425, 0.7314], ["O", 0.6676, 0.8067, 0.9617], ["O", 0.3902, 0.2199, 0.7567], ["O", 0.9896, 0.3335, 0.9132], ["O", 0.7534, 0.8365, 0.6952], ["O", 0.0338, 0.1464, 0.8595], ["Sc", 0.9972, 0.7876, 0.8359], ["Sc", 0.6689, 0.4845, 0.9358], ["Sc", 0.0078, 0.6652, 0.9317], ["O", 0.0939, 0.4588, 0.7964], ["O", 0.3128, 0.8175, 0.8625], ["O", 0.92, 0.593, 0.8492], ["Sc", 0.3121, 0.8407, 0.6636], ["Sc", 0.7457, 0.561, 0.866], ["O", 0.021, 0.5272, 0.9602], ["Sc", 0.7267, 0.6212, 0.7841], ["O", 0.7738, 0.7828, 0.752], ["Sc", 0.4501, 0.5493, 0.8214], ["O", 0.7273, 0.0823, 0.697], ["O", 0.6063, 0.2809, 0.6974], ["Sc", 0.5227, 0.2028, 0.8917], ["Sc", 0.1339, 0.8476, 0.7756], ["Sc", 0.7584, 0.3603, 0.7341], ["O", 0.64, 0.1535, 0.7428], ["Sc", 0.5686, 0.705, 0.74], ["O", 0.4955, 0.7984, 0.9085], ["Sc", 0.5022, 0.2892, 0.8297], ["O", 0.9514, 0.3811, 0.7331], ["O", 0.8302, 0.5168, 0.9068], ["O", 0.5276, 0.5705, 0.7051], ["O", 0.2531, 0.5258, 0.8436], ["O", 0.0274, 0.1438, 0.7996], ["O", 0.5289, 0.1846, 0.7993], ["Sc", 0.0885, 0.2971, 0.8333], ["O", 0.8352, 0.6557, 0.9595], ["O", 0.168, 0.3396, 0.6419], ["O", 0.8483, 0.9752, 0.9087], ["O", 0.8394, 0.795, 0.8627], ["Sc", 0.1341, 0.5146, 0.7569], ["O", 0.14, 0.8381, 0.6415], ["O", 0.6204, 0.5153, 0.8266], ["O", 0.1522, 0.7057, 0.7515], ["O", 0.4993, 0.4901, 0.9594], ["O", 0.3411, 0.6067, 0.7401], ["Sc", 0.1756, 0.0031, 0.9381], ["Sc", 0.348, 0.6612, 0.8771], ["O", 0.8394, 0.1534, 0.9619], ["Sc", 0.3539, 0.8374, 0.9331], ["O", 0.8505, 0.7083, 0.6444], ["O", 0.4067, 0.1043, 0.8567], ["Sc", 0.8606, 0.3589, 0.8851], ["Sc", 0.4302, 0.1411, 0.7195], ["Si", 0.3956, 0.1042, 0.7789], ["O", 0.4996, 0.3459, 0.9121], ["O", 0.1221, 0.7466, 0.811], ["Sc", 0.9026, 0.9635, 0.7792], ["Sc", 0.9257, 0.8997, 0.7187], ["O", 0.3868, 0.9687, 0.6986], ["Sc", 0.6802, 0.1644, 0.9463], ["O", 0.5306, 0.5059, 0.6434], ["Sc", 0.2113, 0.2046, 0.782], ["O", 0.8033, 0.1466, 0.6429], ["Sc", 0.0064, 0.2365, 0.7249], ["Sc", 0.6471, 0.6788, 0.6682], ["O", 0.1812, 0.6652, 0.9126], ["Sc", 0.3323, 0.7978, 0.7285], ["Sc", 0.1703, 0.5151, 0.6647], ["O", 0.1542, 0.1481, 0.9139], ["O", 0.6704, 0.6679, 0.9122], ["Sc", 0.1552, 0.4931, 0.9349], ["O", 0.3562, 0.9729, 0.7572], ["O", 0.6732, 0.3323, 0.9608], ["O", 0.5256, 0.6899, 0.8562], ["O", 0.6726, 0.8356, 0.6428], ["O", 0.6364, 0.3049, 0.6415], ["O", 0.9951, 0.09, 0.6953], ["O", 0.1845, 0.8378, 0.9587], ["Sc", 0.6804, 0.8099, 0.8831], ["O", 0.3331, 0.9896, 0.9059], ["O", 0.1597, 0.3286, 0.9585], ["Sc", 0.0883, 0.5624, 0.8297], ["O", 0.0083, 0.8419, 0.9173], ["O", 0.5022, 0.9968, 0.9596], ["O", 0.6504, 0.3454, 0.8627], ["O", 0.3264, 0.1918, 0.6434], ["O", 0.322, 0.6799, 0.6414], ["O", 0.8307, 0.0618, 0.7461], ["Sc", 0.0144, 0.9968, 0.8823], ["Sc", 0.8179, 0.0021, 0.6679], ["O", 0.0572, 0.9875, 0.7541], ["O", 0.4902, 0.9967, 0.6428], ["O", 0.0039, 0.9854, 0.6438], ["O", 0.3424, 0.257, 0.6978], ["O", 0.3418, 0.6727, 0.9599], ["O", 0.3295, 0.5052, 0.9134], ["O", 0.9998, 0.9995, 0.9609], ["O", 0.3337, 0.3338, 0.8161], ["O", 0.1418, 0.9279, 0.8634], ["O", 0.0132, 0.4985, 0.6441], ["Sc", 0.3321, 0.4233, 0.7206], ["O", 0.747, 0.4906, 0.7592], ["Sc", 0.9849, 0.1659, 0.9326], ["Sc", 0.1743, 0.2046, 0.6691], ["Sc", 0.3275, 0.3276, 0.9324], ["O", 0.9665, 0.3709, 0.8502], ["O", 0.3184, 0.1723, 0.9604], ["Si", 0.0024, 0.8384, 0.6557], ["Sc", 0.8379, 0.8303, 0.9391], ["Sc", 0.4982, 0.3339, 0.6651], ["O", 0.5572, 0.8825, 0.7352], ["Sc", 0.6456, 0.1557, 0.6645], ["O", 0.5405, 0.6197, 0.7817], ["O", 0.6867, 0.1893, 0.9047], ["O", 0.2412, 0.6885, 0.6924], ["O", 0.1747, 0.3183, 0.7505]]}, "definitions": "The barrier for holes is the channel's valence edge less the insulator's, and that for electrons is the insulator's conduction edge less the channel's. By our own rule, the glass's valence edge passes over one filled level for every 20 anions, which in oxides usually puts it 0.2 to 0.7 eV under the highest, and with nitrogen can put it further. Its conduction edge passes over up to as many empty levels that are spread over fewer than ten atoms.", "notes_on_the_results": {"known_limit": "Against 12 measured cases on GaN and SiC, ten of this method's conduction edges were within about 0.8 eV, as often high as low. MgO's was about 3 eV too low, and that of an oxide of Al and Ti 1.5 eV too high. So a change in the barrier for electrons between insulators was no better than predicting none. "}, "run_times": ["r²SCAN and HSE06 on the channel's crystal (4 atoms): 11 s on 16 vCPUs (Intel Xeon).", "melt, quench and vibrations of the glass with PET-MAD, 6 runs (107 atoms): 1,843 to 2,151 s each on 4 vCPUs (AMD EPYC).", "r²SCAN relaxation of the glass in the DFT code, 6 runs (107 atoms): 164 to 900 s each on 16 vCPUs (AMD EPYC, Intel Xeon).", "levels of the glass in the DFT code, once with HSE06 and twice with dielectric-dependent PBE0, 6 runs (107 atoms): 231 to 603 s each on 16 vCPUs (AMD EPYC, Intel Xeon).", "melt and quench of the insulator on the channel with PET-MAD, 10 runs (289 atoms): 643 to 1,403 s each on 16 vCPUs (AMD EPYC, Intel Xeon).", "r²SCAN relaxation of the stack in the DFT code, 10 runs (379 atoms): 439 to 1,582 s each on 16 vCPUs (AMD EPYC, Intel Xeon)."]}